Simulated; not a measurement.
{"formula": "Cu2Cr3HfSe8", "space_group": "R-3m", "property": "lattice thermal conductivity", "of": {"temperature_K": 300}, "method": {"name": "the phonons' Boltzmann equation with three-phonon, four-phonon and isotope scattering but none by electrons or spins, and wave-like tunnelling between branches, on forces from r²SCAN", "program": "The DFT code, phono3py 4.13 and FourPhonon 1.3, with our own scripts for the force constants", "known_error": "In our test on six metals, against the lattice's part in published calculations that have the electrons' scattering, three came within 15% and three were about 2 to 4 times too high, and four carbides and nitrides that we checked for their high values were 4 to 9 times too high."}, "notes": ["The crystal is taken as perfectly ordered, and any mixing of its elements on one kind of site, as in a solid solution, would usually lower the conductivity, and greatly if their masses differ widely.", "The conductivity is a mean over directions, for the perfect lattice as it is at 0 K, whether or not that survives to this temperature.", "The force constants were fitted to the forces in 86 randomly displaced supercells, without the long-range forces of Born charges, which need a gap.", "The forces are those of the ferromagnetic state that was calculated, at 0 K. Heat that the spins carry is left out, and so is their scattering of phonons. That scattering would lower the lattice's part, above all where the spins are disordered.", "In r²SCAN the crystal has no gap, or one of under 0.1 eV. Heat that electrons carry, which is most of a good metal's, is left out, and so is their scattering of phonons. In our test, InAs, InSb and black phosphorus, whose calculated gaps are under 0.1 eV, came within 13% of their measured conductivities. Cu, TiC and θ-TaN came within 15% of the lattice's part in published calculations that have that scattering, but W was 4 times as high. Al was about 2 to 3.5 times as high as published even without it. TiN, HfN, TaC and NbC, which were checked for their high values, were 4 to 9 times as high as published lattice parts.", "The strongest bonds set the cubic forces' share, which says little of a loosely held atom.", "The carriers' medians are weighted by the heat that each mode carries, and that of the free path needn't be the product of the other two. These medians follow whichever modes still carry the heat, so more scattering can raise them.", "Branches are counted from the lowest at each wavevector.", "The phonons' mesh has 729 wavevectors, and a listed mode's share of the heat is that of all its equivalent wavevectors together. The modes nearest Γ also stand for the longer waves that the mesh misses, so their shares, and those of the lowest frequencies, depend on the mesh.", "Tunnelling between branches is in the conductivity, and is left out of the shares of the heat and of the medians.", "An element's sites are numbered in the order in which the structure lists them.", "The heat capacity and the diffusivity too are the vibrations' alone.", "The supercells' electrons are smeared by 0.2 eV, which weakens any anomaly that comes from the Fermi surface.", "Wavevectors q are in the reciprocal axes of the conventional cell.", "The values leave out spin–orbit coupling.", "The remaining notes are on the crystal's structure and ground state.", "Without a U, r²SCAN can turn an insulating sulfide or selenide with moments into a metal, as r²SCAN did GaV₄S₈ in our tests, though most such metals had no gap in HSE06 either.", "r²SCAN can give a metal moments that are too large, or that the real one lacks, and can choose the wrong order."], "caution": "Some of these results are doubtful; see the notes after them.", "structure": {"cell": {"a": 7.492, "c": 18.017}, "sites": [["Cu", "6c", 0, 0, 0.3733], ["Cr", "9d", 0.5, 0, 0.5], ["Hf", "3a", 0, 0, 0], ["Se", "6c", 0, 0, 0.2415], ["Se", "18h", 0.1622, 0.8378, 0.0889]], "relaxed_in": "r²SCAN", "starting_structure": "a guess, made by putting other elements into another crystal's structure, and relaxing or resizing it with learned potentials"}, "values": {"conductivity_W_per_m_K": 5.1, "conductivity_by_axis_W_per_m_K": {"a": 5.4, "b": 5.4, "c": 4.5}, "isotopically_pure_conductivity_W_per_m_K": 5.1, "conductivity_in_100_nm_grains_W_per_m_K": 2.5, "conductivity_by_axis_within_one_100_nm_grain_W_per_m_K": {"a": 2.7, "b": 2.7, "c": 2.1}, "frequency_below_which_heat_is_carried_in_100_nm_grains_cm-1": {"50%": 48, "90%": 126}, "percent_of_heat_by_the_lowest_three_branches_in_100_nm_grains": 59, "lattice_thermal_diffusivity_mm2_per_s": 2.7, "isochoric_heat_capacity_MJ_per_m3_K": 1.88, "heat_carriers": {"median_free_path_nm": 130, "median_speed_km_per_s": 2.1, "median_lifetime_ps": 49, "percent_of_heat_capacity_that_carries_half_the_heat": 0.37}, "frequency_below_which_heat_is_carried_cm-1": {"50%": 32, "90%": 97}, "percent_of_heat_by_frequency_cm-1": {"0 to 20": 26, "20 to 40": 38, "40 to 60": 15, "60 to 80": 5, "80 to 100": 6, "100 to 120": 4, "120 to 140": 2, "over 140": 3}, "percent_of_heat_by_branch": {"1": 25, "2": 32, "3": 23, "4": 2, "5": 2, "6": 3, "7 to 42": 14}, "modes_that_carry_the_most_heat": [{"branch": 3, "at": "q = (1/9, 0, 0)", "equivalent_wavevectors": 6, "frequency_cm-1": 25, "speed_km_per_s": 4.3, "lifetime_ps": 96, "percent_of_heat": 7.1}, {"branch": 2, "at": "q = (1/9, 0, 0)", "equivalent_wavevectors": 6, "frequency_cm-1": 13, "speed_km_per_s": 2.2, "lifetime_ps": 370, "percent_of_heat": 7.0}, {"branch": 1, "at": "q = (1/9, 0, 0)", "equivalent_wavevectors": 6, "frequency_cm-1": 12, "speed_km_per_s": 2.2, "lifetime_ps": 330, "percent_of_heat": 6.1}, {"branch": 3, "at": "q = (1/9, 0, 1/3)", "equivalent_wavevectors": 6, "frequency_cm-1": 36, "speed_km_per_s": 4.1, "lifetime_ps": 50, "percent_of_heat": 3.2}, {"branch": 2, "at": "q = (0, 1/9, 1/3)", "equivalent_wavevectors": 6, "frequency_cm-1": 19, "speed_km_per_s": 2.2, "lifetime_ps": 170, "percent_of_heat": 3.1}, {"branch": 3, "at": "q = (0, 0, 1/3)", "equivalent_wavevectors": 2, "frequency_cm-1": 27, "speed_km_per_s": 4.2, "lifetime_ps": 95, "percent_of_heat": 2.8}, {"branch": 2, "at": "q = (1/9, 0, 1/3)", "equivalent_wavevectors": 6, "frequency_cm-1": 19, "speed_km_per_s": 2.2, "lifetime_ps": 140, "percent_of_heat": 2.6}, {"branch": 3, "at": "q = (0, 1/9, 1/3)", "equivalent_wavevectors": 6, "frequency_cm-1": 35, "speed_km_per_s": 3.9, "lifetime_ps": 43, "percent_of_heat": 2.5}], "heat_capacity_weighted_anharmonic_linewidth_percent_of_frequency": 1.2, "cubic_forces_at_classical_thermal_displacements_percent_of_harmonic": 20, "four_phonon_percent_of_heat_carrying_phonons_scattering": 9, "tunnelling_percent_of_conductivity": 3}, "ground_state": {"method": "r²SCAN", "program": "dft", "energy_above_hull_meV_per_atom": 6, "magnetic_order": "ferromagnetic", "kind_of_order_is_decided_in_this_method": false}, "notes_on_the_results": {"notes": ["Its phonons live so long that scattering by electrons, which is left out, may well dominate. So the conductivity may be several times too high, and fall too fast with temperature.", "The conductivity would be 10% higher without four-phonon scattering, and unchanged in the relaxation-time approximation.", "Our own correction for the longest sound waves, which phono3py's mesh samples poorly, gives 17% of the conductivity.", "The grains' walls are taken to scatter every phonon. The conductivity in grains includes 0.16 W/(m K) of tunnelling, which was calculated again with the walls' scattering added to the modes' widths. The values by axis within one grain include tunnelling.", "Tunnelling isn't calculated again for the mean values without four-phonon scattering and with one isotope of each element, but is held at 0.16 W/(m K).", "By the fitted force constants, the lowest optical mode at Γ is 67 cm⁻¹, moving the atoms mostly along c, with 52% of its kinetic energy on Hf, 24% on Se (14% on Se2) and 21% on Cu; and the lowest mode of the waves that double the cell, at q = (1/2, 0, 1/2), is 41 cm⁻¹, moving the atoms mostly perpendicular to c, with 45% of its kinetic energy on Hf and 42% on Se (36% on Se2). A mode can be low because its atoms are heavy, so these shares needn't show which atom is held most loosely.", "A separate calculation of its harmonic spectrum, by frozen waves, found no imaginary mode at its own wavevectors.", "The remaining notes are on the crystal's structure and ground state.", "The magnetic order is undecided, since the lowest states are too close to rank with confidence."]}, "run_times": {"this_property": ["Drawing of randomly displaced supercells: 2 s on 4 vCPUs (Intel Xeon).", "r²SCAN single point, 90 runs (spin-polarised): from 56 s (42 atoms, 24 k-points) to 5.1 min (70 atoms, 40 k-points) on 16 vCPUs (AMD EPYC), summing to 3.2 h.", "phono3py and FourPhonon, phonon Boltzmann transport with three-phonon scattering and randomly sampled four-phonon processes, after a fit of force constants to given forces (14 atoms, 729 three-phonon q-points): 8.6 min on 16 vCPUs (AMD EPYC).", "Together these used 53 vCPU-hours."]}}